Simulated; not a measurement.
{"formula": "Pt4AuZn", "space_group": "P4/mmm", "property": "optical response and colour of a metal", "method": {"name": "r²SCAN", "program": "dft", "known_error": "In our tests on 21 metals, its reflectance near 633 nm missed the measured one by 4 percentage points in the median, but by 19 to 28 in copper, TiN and AuAl₂, and in an earlier test by 38 in VN."}, "notes": ["The spectrum is that of independent particles, without local fields or spin–orbit coupling. The free electrons' damping isn't calculated, but taken as 0.1 eV. The transitions between bands are smeared by 0.1 eV, and their lifetimes, which would smooth peaks and dips, are left out.", "A reflectance is a flat surface's at normal incidence, and the colour is that of its mirror reflection in daylight. They and ε are means over polarisations. The film is free-standing and has that mean ε, and the sunlight is AM1.5G. The sphere is far smaller than the wavelength, and a value for a range is a mean over photon energy.", "The lowest plasmon is taken as the first energy at which ε₁ rises through zero with an ε₂ under 2, or under 5 if that zero is sharp."], "structure": {"cell": {"a": 2.791, "c": 11.758}, "sites": [["Pt", "2g", 0, 0, 0.3488], ["Pt", "2h", 0.5, 0.5, 0.1779], ["Au", "1a", 0, 0, 0], ["Zn", "1d", 0.5, 0.5, 0.5]], "relaxed_in": "r²SCAN", "starting_structure": "a calculated one from the Alexandria database"}, "values": {"unscreened_plasma_energy_of_free_electrons_eV": 6.71, "least_unscreened_plasma_energy_over_polarisations_eV": 5.27, "polarisation_of_plasmon_and_onset": "across c", "lowest_plasmon_eV": null, "interband_onset_eV": null, "reflectance_percent": {"450 nm": 59, "550 nm": 66, "633 nm": 67, "650 nm": 68}, "permittivity_at_633_nm": {"ε1": -12, "ε2": 20}, "interband_ε2": {"0.5 eV": 58, "0.75 eV": 47, "1 eV": 38, "1.25 eV": 32, "1.5 eV": 27, "2 eV": 19, "3 eV": 11, "5 eV": 5.9}, "plasmonic_quality_−ε1/ε2_at_633_nm": 0.61, "colour_CIELAB": {"L*": 85, "a*": -1, "b*": 6, "C*": 6}, "sunlight_absorbed_by_an_opaque_piece_percent": 29, "daylight_through_a_10_nm_film_percent": 23, "width_of_hyperbolic_range_eV": 0.0, "absorption_of_a_small_sphere_in_water_um2_per_um3": {"400 to 700 nm": 17, "700 to 1350 nm": 3.5}, "mean_interband_ε2_from_800_to_2500_nm": 40}, "ground_state": {"method": "r²SCAN", "program": "dft", "energy_above_hull_meV_per_atom": 65, "magnetic_order": "none"}, "notes_on_the_results": {"notes": ["The free electrons' plasma energy is 6.71 eV (7.3 across c and 5.3 along c). The plasmon is given for light polarised across c, where the crystal conducts best. That polarisation's ε₁ first rises through zero at 5.19 eV, but with an ε₂ of 5.5 that is too damped to count as a plasmon. That polarisation has no plasmon up to 24 eV.", "For light polarised across c, the ε₂ of the transitions between bands is already over 1 at 0.3 eV, the lowest energy that is looked at, so no onset is given.", "At 633 nm, by axis, ε is −15 + 19i across c and −5.4 + 22i along c. Depending on the polarisation, it reflects 71% across c and 60% along c, a contrast of 11 points.", "The absorption of a small sphere of it in water has no strong, clear peak between 0.5 and 5 eV, but rises to 72 μm² per μm³ by 5 eV. The sphere's plasmon needs ε₁ near −3.5 and a small ε₂.", "From 5.19 eV to 5.62 eV, ε₁ is negative for one polarisation and positive for another. But to count as hyperbolic it has to be larger in size than ε₂ in both, and no such range is 0.05 eV wide. Within that stretch it comes nearest at 5.46 eV, where ε is 0.40 + 5.3i across c and −0.41 + 5.0i along c."]}, "run_times": {"this_property": ["r²SCAN single point with independent-particle optics (6 atoms, 676 k-points, 338-point k-mesh for the optics, 104 bands, k·p interpolation between the k-points): 89 s on 4 vCPUs (AMD EPYC)."]}}